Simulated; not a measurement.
{"film": "amorphous In–Ga–Zn oxide (In:Ga:Zn = 2:2:1)", "defect": "one added H", "method": "Plane-wave PAW DFT in VASP 6.6.1, with the potentials In_d, Ga_d_GW, Zn, O and H, at 450 eV, in a periodic amorphous cell of about 72 metal atoms, made self-consistent at the one k-point (¼, ¼, ¼). Each run begins with a rough one in PBEsol, which in a charged cell gives a BRMIX warning, as it starts from neutral atoms. Every run is a single point at a structure that r²SCAN relaxed in our DFT code, in a cell that a learned potential had quenched. A defect's structure is a minimum from a search about one site. It needn't be the lowest there, nor its charge the stable one. The cell has one defect for about 100 O, and a uniform background cancels any charge. Its O are matched to the perfect film's by the least movement, which also names any vacant site, and a distance from the defect is from the nearest of that site and its H. The O K edge is the absorption of X-rays by one O's 1s electron, in the dipole approximation, as the mean of three polarisations. The cell is made self-consistent, without spin, with a whole 1s electron or half of one taken from that O and from the cell, in the meta-GGA r²SCAN or LAK. With that density held, the empty levels are found at four special k-points. A line's energy is its level, plus the cost in total energy of the whole hole in the same functional, plus one constant for each method, which puts crystalline ZnO's highest peak at 537.6 eV, the median of seven published spectra, which span 1.1 eV. Lines are Gaussians, 1 eV wide at half height, and there are no vibrations or excitations of a second electron. Everything is for 528 to 548 eV. The edge is where the cross-section first reaches 0.25 Mb, the mean energy is weighted by it, and a peak is a maximum that stands out by 3% of the highest. An initial-state shift is the depth of r²SCAN's 1s level with no hole, less the mean in the perfect cell. For that, the levels of the half of the atoms that lie furthest from the defect are aligned with the perfect cell's. The O is the hydroxyl's, or at a vacancy the one within 4 Å whose level the vacancy changes most, up or down. It's compared with the O at the same site of the perfect film. A film's spectrum would be the mean over all its O. The initial-state shifts aren't corrected for the charged defect's periodic images or background. In, Ga and Zn count as bonded to O within 2.65, 2.35 and 2.5 Å, and to H within 2.45, 2.2 and 2.25, and H to O within 1.3.", "film's_making": "The film is modelled by 8 cubic, periodic and stoichiometric cells of 168 atoms, with no surface and no hydrogen of their own. A learned potential cooled each from a melt, at 10 K/ps from 1,900 to 700 K, at no pressure. r²SCAN relaxed the cells to zero pressure, though a cube keeps a shear stress of about 1 GPa, and aged them: it put a vacancy (neutral, and +2) or a proton at each O, or a hydride beside each metal atom, relaxed, undid that and relaxed again, and kept any form that was over 0.04 eV lower with no O–O or metal–metal bond. A wider search can still find lower ones. A sputtered or ALD film isn't made so, and its structure may differ.", "known_errors": "At three sites in r²SCAN with a whole hole, a 3×3×3 mesh in place of the four k-points changed the cross-section by 1% on average, and moved the edge and peaks by at most 0.1 eV, though a faint peak can come or go. No larger cell was tried, and no second code has repeated a spectrum.", "lab_check": "Six measured peaks of crystalline β-Ga₂O₃, In₂O₃ and Mg(OH)₂ were compared with our nearest ones. On the scale that we had fixed beforehand, from the highest peaks of ZnO and MgO, r²SCAN's with a whole hole were 1.0 eV off on average, or 30% of the peaks' spacing, which misses our bar of 15%. That matched different peaks of MgO, so after seeing the spectra we set the scale here on ZnO alone. On it the miss is 0.5 eV (15%) with a whole hole in either functional, which is no fresh test. Half a hole does as well on the oxides, but gives no separate first peak in the hydroxide. The heights weren't checked, and we found no measured spectrum of a film like these or of a defect.", "series": "O K edges: added H atoms in amorphous In–Ga–Zn oxide (In:Ga:Zn = 2:2:1)", "cell": {"name": "cell 7, site 156", "atoms_with_no_defect": "In28 Ga28 Zn14 O98", "side_Å": 12.85, "film's_density_g/cm³": 5.88}, "charge": "+1", "hydrogen_is": "a hydroxyl", "atoms_within_4_Å_of_the_defect_or_described_below,_by_their_numbers_in_this_cell,_xyz_in_Å": "H 168: 0.00 0.00 0.00; O 81: -0.01 -0.01 0.97; O 89: -0.09 0.43 -2.08; Ga 50: 1.32 1.47 -1.32; O 120: 0.30 -2.23 -0.83; In 13: -1.23 -1.95 0.84; Ga 37: -0.64 1.84 1.52; O 104: 0.64 2.44 0.11; O 156: -2.49 -0.47 -0.07; Zn 58: 1.73 -0.52 1.88; O 115: 2.72 0.46 -0.79; Ga 34: 0.26 -1.52 -2.51; O 140: -2.09 1.14 2.51; O 90: -1.88 2.89 0.44; Ga 28: -2.96 -0.96 -1.78; O 110: 0.63 -0.47 3.52; O 122: 2.52 -2.25 1.27; Ga 29: 1.43 -3.36 0.10; O 136: 0.13 -3.39 1.50; Ga 44: -1.19 1.38 -3.26; O 147: -1.72 -2.02 -2.64; O 84: 2.04 -1.17 -3.00; In 17: -3.57 1.00 0.99; Zn 62: -0.70 3.66 -0.95; O 119: 0.39 2.56 2.86; O 137: 3.18 0.80 2.09", "O": "atom 81", "is": "a hydroxyl's O", "neighbours_(and_how_many_O_each_metal_has)": "Zn at 2.02 Å (4 O), Ga at 2.03 Å (5 O), In at 2.30 Å (6 O); H at 0.971 Å", "from_the_defect_Å": 0.97, "in_the_perfect_film": "Ga at 1.89 Å (4 O), Zn at 2.00 Å (4 O), Ga at 2.03 Å (5 O), In at 2.24 Å (6 O)", "moved_from_there_Å": 0.12, "initial-state_shift_in_r²SCAN_eV": 1.18, "of_which_the_change_from_the_perfect_film_eV": 0.92, "absorption_in_the_perfect_film": {"cross-section_in_Mb_at_every_0.5_eV_from_528_eV": {"r²SCAN, whole hole": "0.00 0.00 0.00 0.00 0.00 0.00 0.01 0.03 0.07 0.18 0.35 0.62 0.95 1.10 1.16 1.22 1.15 1.01 0.93 0.81 0.76 0.80 0.73 0.61 0.51 0.43 0.41 0.44 0.46 0.45 0.44 0.39 0.31 0.28 0.29 0.31 0.30 0.31 0.31 0.31 0.31", "r²SCAN, half a hole": "0.00 0.00 0.00 0.00 0.00 0.01 0.02 0.06 0.12 0.20 0.34 0.56 0.73 0.80 0.98 1.24 1.34 1.28 1.12 1.02 1.08 1.12 1.01 0.81 0.63 0.55 0.57 0.58 0.58 0.59 0.55 0.44 0.37 0.37 0.39 0.37 0.36 0.36 0.36 0.35 0.33", "LAK, whole hole": "0.00 0.00 0.00 0.00 0.00 0.00 0.01 0.03 0.08 0.19 0.36 0.62 0.91 1.07 1.15 1.22 1.13 0.98 0.88 0.74 0.71 0.75 0.70 0.59 0.48 0.41 0.40 0.44 0.45 0.44 0.43 0.38 0.30 0.28 0.29 0.30 0.29 0.30 0.31 0.31 0.31"}, "peaks_in_eV_(and_Mb)": {"r²SCAN, whole hole": "535.5 (1.23), 538.5 (0.80), 541.9 (0.46)", "r²SCAN, half a hole": "536.0 (1.34), 538.4 (1.13), 542.5 (0.59)", "LAK, whole hole": "535.5 (1.22), 538.5 (0.75), 541.8 (0.45)"}, "edge_eV": {"r²SCAN, whole hole": 532.74, "r²SCAN, half a hole": 532.72, "LAK, whole hole": 532.71}, "mean_energy_eV": {"r²SCAN, whole hole": 538.55, "r²SCAN, half a hole": 538.9, "LAK, whole hole": 538.53}}, "absorption_with_the_defect": {"cross-section_in_Mb_at_every_0.5_eV_from_528_eV": {"r²SCAN, whole hole": "0.00 0.00 0.00 0.00 0.00 0.00 0.00 0.00 0.00 0.01 0.03 0.09 0.21 0.43 0.77 1.22 1.56 1.66 1.63 1.45 1.07 0.73 0.61 0.64 0.70 0.64 0.49 0.37 0.30 0.31 0.41 0.45 0.42 0.41 0.41 0.39 0.39 0.41 0.45 0.42 0.36", "r²SCAN, half a hole": "0.00 0.00 0.00 0.00 0.00 0.00 0.00 0.00 0.01 0.02 0.05 0.10 0.18 0.29 0.48 0.66 0.82 1.10 1.41 1.64 1.58 1.25 1.05 1.06 1.09 0.93 0.70 0.48 0.39 0.47 0.53 0.51 0.52 0.52 0.47 0.44 0.44 0.49 0.51 0.46 0.41", "LAK, whole hole": "0.00 0.00 0.00 0.00 0.00 0.00 0.00 0.00 0.00 0.01 0.04 0.09 0.21 0.42 0.75 1.22 1.62 1.70 1.64 1.43 1.03 0.71 0.56 0.57 0.64 0.63 0.50 0.38 0.30 0.29 0.37 0.44 0.41 0.40 0.41 0.39 0.38 0.40 0.44 0.43 0.37"}, "peaks_in_eV_(and_Mb)": {"r²SCAN, whole hole": "536.6 (1.66), 540.0 (0.71), 543.4 (0.45), 547.1 (0.45)", "r²SCAN, half a hole": "537.7 (1.66), 539.8 (1.10), 543.0 (0.53), 546.8 (0.52)", "LAK, whole hole": "536.4 (1.70), 540.2 (0.66), 543.5 (0.44), 547.2 (0.44)"}, "edge_eV": {"r²SCAN, whole hole": 534.11, "r²SCAN, half a hole": 534.36, "LAK, whole hole": 534.13}, "mean_energy_eV": {"r²SCAN, whole hole": 539.35, "r²SCAN, half a hole": 539.99, "LAK, whole hole": 539.32}}, "change_from_the_perfect_film_eV": {"edge": {"r²SCAN, whole hole": 1.37, "r²SCAN, half a hole": 1.63, "LAK, whole hole": 1.42}, "mean energy": {"r²SCAN, whole hole": 0.8, "r²SCAN, half a hole": 1.09, "LAK, whole hole": 0.79}}, "run_times": ["r²SCAN ground state, with core levels and field gradients, in VASP, 2 runs (168 to 169 atoms): 562 to 848 s each on 16 vCPUs (AMD EPYC, Intel Xeon).", "r²SCAN single point with a core hole, and its absorption at that density, in VASP, 2 runs (168 to 169 atoms): 2,294 to 2,714 s each on 16 vCPUs (AMD EPYC, Intel Xeon).", "r²SCAN single point with half a core hole, and its absorption at that density, in VASP, 2 runs (168 to 169 atoms): 1,959 to 2,040 s each on 16 vCPUs (Intel Xeon).", "LAK single point with a core hole, and its absorption at that density, in VASP, 2 runs (168 to 169 atoms): 2,547 to 3,128 s each on 16 vCPUs (AMD EPYC).", "LAK ground state, with core levels and field gradients, in VASP, 2 runs (168 to 169 atoms): 892 to 1,797 s each on 16 vCPUs (AMD EPYC)."]}